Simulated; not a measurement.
{"formula": "Nb2Co2GaSb", "space_group": "I-42d", "property": "Seebeck coefficient against doping and temperature", "of": {"carriers": "holes"}, "method": {"name": "Boltzmann equation at a constant relaxation time, on r²SCAN's bands with spin–orbit coupling", "program": "The DFT code and BoltzTraP2 26.3.1", "known_error": "In our tests on 18 doped crystals with gaps under 1 eV in r²SCAN, it missed 76 measured coefficients by 24 μV/K in the median, and nine in ten by under 100."}, "notes": ["BoltzTraP2 interpolated the bands from 115 k-points that symmetry leaves distinct, and misses further points near the edges by about 2 meV.", "In an intermetallic compound of a transition metal, HSE06 can make the gap far too wide.", "Each mass is that of one parabolic band with as many holes and the same conductivity or Seebeck coefficient. Those are of the holes alone, and count the undoped crystal's own among them.", "The values without an axis are for grains of all orientations side by side.", "While one sign of carrier conducts, the coefficient depends on how the relaxation time changes with energy, and not on its length. The second set of values has scattering in proportion to the density of states, which in doped crystals missed measurements by more, nearly always falling short, and sometimes had the wrong sign.", "Doping only moves the Fermi level in the static crystal's bands, which is crude at 10²¹ per cm³. Phonon drag and polarons are left out, and whether the crystal can be so doped or so heated isn't calculated.", "The remaining notes are on the crystal's structure and ground state.", "r²SCAN puts the magnetic metals Cr, Fe and Co too low in energy beside many of their compounds, so one that has been made can seem unstable, most of all where that element is among its competing phases.", "In an intermetallic compound, boride, carbide or silicide of a transition metal, the gap in r²SCAN can be too wide as well as too narrow."], "caution": "Some of these results are doubtful; see the notes after them.", "structure": {"cell": {"a": 5.817, "c": 11.602}, "sites": [["Nb", "8c", 0, 0, 0.2428], ["Co", "8d", 0.2483, 0.25, 0.125], ["Ga", "4a", 0, 0, 0], ["Sb", "4b", 0, 0, 0.5]], "relaxed_in": "r²SCAN", "starting_structure": "a calculated one from the Open Quantum Materials Database"}, "values": {"net_doping_per_cm3": [1e+18, 1e+19, 1e+20, 1e+21], "seebeck_coefficient_microvolt_per_K": {"300 K": [504, 311, 147, 105], "600 K": [676, 480, 297, 169], "900 K": [292, 570, 390, 218]}, "seebeck_coefficient_with_scattering_by_density_of_states_microvolt_per_K": {"300 K": [412, 224, 78, -41], "600 K": [545, 349, 164, 15], "900 K": [306, 432, 247, 73]}, "seebeck_coefficient_by_axis_microvolt_per_K": {"a": {"300 K": [502, 309, 144, 96], "600 K": [668, 471, 288, 162], "900 K": [298, 564, 384, 214]}, "c": {"300 K": [512, 319, 164, 134], "600 K": [713, 516, 333, 190], "900 K": [272, 590, 411, 229]}}, "conductivity_over_relaxation_time_1e18_per_ohm_m_s": {"300 K": [0.041, 0.4, 3.7, 24], "600 K": [0.028, 0.27, 2.6, 19], "900 K": [0.037, 0.18, 1.7, 15]}, "conductivity_over_relaxation_time_by_axis_1e18_per_ohm_m_s": {"a": {"300 K": [0.052, 0.51, 4.7, 28], "600 K": [0.034, 0.33, 3.1, 22], "900 K": [0.043, 0.21, 2.0, 17]}, "c": {"300 K": [0.019, 0.19, 1.8, 17], "600 K": [0.016, 0.16, 1.5, 14], "900 K": [0.025, 0.12, 1.1, 10]}}, "undoped_seebeck_coefficient_microvolt_per_K": {"600 K": 20, "900 K": -73}, "undoped_seebeck_coefficient_with_scattering_by_density_of_states_microvolt_per_K": {"600 K": 156, "900 K": 37}, "undoped_seebeck_coefficient_by_axis_microvolt_per_K": {"a": {"600 K": 61, "900 K": -65}, "c": {"600 K": -122, "900 K": -102}}, "undoped_conductivity_over_relaxation_time_1e18_per_ohm_m_s": {"600 K": 0.00065, "900 K": 0.034}, "undoped_conductivity_over_relaxation_time_by_axis_1e18_per_ohm_m_s": {"a": {"600 K": 0.00076, "900 K": 0.039}, "c": {"600 K": 0.00043, "900 K": 0.024}}, "undoped_carriers_of_each_sign_per_cm3": {"600 K": 1.2e+16, "900 K": 8.6e+17}, "fermi_level_below_the_valence_band_top_eV": {"300 K": [-0.08, -0.02, 0.07, 0.2], "600 K": [-0.25, -0.13, 0.0, 0.15], "900 K": [-0.44, -0.29, -0.11, 0.08]}, "conductivity_mass_in_electron_masses": {"300 K": [0.69, 0.7, 0.76, 1.2], "600 K": [1.0, 1.0, 1.1, 1.5], "900 K": [1.6, 1.6, 1.6, 1.9]}, "seebeck_mass_in_electron_masses": {"300 K": [1.1, 1.1, 1.3, 3.8], "600 K": [2.1, 2.1, 2.3, 3.6], "900 K": [3.1, 3.1, 3.2, 3.7]}, "highest_power_factor_over_relaxation_time_1e10_W_per_m_K2_s": {"300 K": 27, "600 K": 55, "900 K": 69}, "doping_at_that_power_factor_per_cm3": {"300 K": 1e+21, "600 K": 1e+21, "900 K": 1e+21}, "seebeck_coefficient_at_that_power_factor_microvolt_per_K": {"300 K": 105, "600 K": 169, "900 K": 218}, "gap_of_these_bands_eV": 0.96}, "ground_state": {"method": "r²SCAN", "program": "dft", "energy_above_hull_meV_per_atom": 15, "magnetic_order": "none"}, "notes_on_the_results": {"notes": ["The undoped crystal's own electrons and holes change the coefficient by 10 μV/K or more up to 10¹⁹ per cm³ at 900 K, and the second set's often at heavier doping and lower temperature too. Those values hang on the gap, and on giving electrons and holes the same relaxation time. HSE06 gives these bands a gap of 1.22 eV.", "The bands have a gap of 0.96 eV, against a gap of 0.98 eV without spin–orbit coupling.", "Within 0.3 eV of their top, the valence bands have maxima at Γ (one valley), at Γ (one valley, 0.02 eV lower), at a point near k = (0.47, 0, 0) (4 valleys, in one spin–orbit branch, 0.18 eV lower), at the zone-boundary point k = (0.5, 0.5, 0) (2 valleys, shared by 2 bands, 0.19 eV lower) and further off at other points. Here k is in the reciprocal axes of the conventional cell. Valleys with a barrier of under 15 meV between them count as one. Where the coupling parts the spins, a valley that is named for a point may lie beside it.", "The undoped values hang on the gap, and the coefficient above all on the assumption that electrons and holes have the same relaxation time. At 900 K the two sets disagree even in its sign, so the bands alone don't settle it. At 600 K they hold only for a perfect crystal, since a real one's defects can outnumber so few carriers. At 300 K the gap is too wide for the sums to give them.", "The highest power factor is sought among the dopings of 10¹⁷ to 10²¹ per cm³ that give the coefficient the carriers' own sign, and leave the Fermi level within 0.5 eV of the gap. At 300, 600 and 900 K it is still rising at one of those limits.", "The remaining notes are on the crystal's structure and ground state.", "The crystal lies 15 meV per atom above another structure of this formula, one from our own calculations in space group R3m."]}, "run_times": {"this_property": ["r²SCAN+SOC single point with band energies, 3 runs (12 atoms, 5×5×5 k-mesh): from 36 s (bands at 27 k-points) to 96 s (bands at 79 k-points) on 16 vCPUs (Intel Xeon), summing to 2.9 min.", "BoltzTraP2, band interpolation and Boltzmann transport (12 atoms, 36 bands, 115 irreducible k-points): 6 s on 4 vCPUs (AMD EPYC).", "BoltzTraP2, band interpolation and search for valleys (12 atoms, 36 bands, 115 irreducible k-points): 2 s on 4 vCPUs (AMD EPYC).", "Together these used 46 vCPU-minutes."]}}